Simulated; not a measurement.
{"series": "dissociative adsorption, as the crystal changes (reaction: Si₃H₈(g) → SiH(SiH₃)₂* + H*; face: (001)-2×1; cover of the other sites: none; site: the two atoms of one dimer)", "what_changes": "the crystal", "about": "These values are gathered from the members' own records, and the series may have further members that aren't given here. A pair of members is compared in the methods that have both. The methods disagree on it if two put it in opposite orders, each by more than any stated margin, and it's otherwise too close to tell if one is within that margin. Signs are counted likewise. A percentage is null where the mean size is within the margin. Agreement between methods doesn't show that they're right.", "quantities": [{"quantity": "the barrier from the lowest earlier minimum on the surface to the saddle, in eV", "methods_and_checks": ["Plane-wave PAW DFT on slabs in the DFT code, with no zero-point terms. A learned potential proposed the structures, r²SCAN+rVV10 converged them, and any other method is a single point on those. This sort of step missed our check against measurements. Against 3 measured activation energies of hydrides' and HCl's sticking on Si(001) and Ge(001), with zero-point terms added and the lowest of our mechanisms for each, r²SCAN+rVV10 was off by 0.33 eV on average (98% of their mean size), and too low in each. On the same structures the error was 0.26 eV (77%) in HSE06-D3(BJ), 0.21 eV (62%) in rev-vdW-DF2, 0.19 eV (57%) in RPBE. An apparent activation energy of sticking is only a rough measure of the saddle's energy from the gas. RPBE has no dispersion term, so can put a state that dispersion binds, as it does a large adsorbed molecule, far too high. The methods' agreement is therefore also counted without it."], "members": [{"member": "Ge, at the two atoms of one dimer (bare Ge and bare Ge)", "r²SCAN+rVV10": 0.47, "HSE06-D3(BJ)": 0.64, "rev-vdW-DF2": 0.55, "RPBE": 0.27}, {"member": "Si, at the two atoms of one dimer (bare Si and bare Si)", "note": "Its own record lists a doubt.", "r²SCAN+rVV10": 0.28, "HSE06-D3(BJ)": 0.35, "rev-vdW-DF2": 0.35, "RPBE": 0.07}], "agreement": {"margin": 0.03, "all methods but RPBE": {"on_each_member's_sign": {"agree": 2, "disagree": 0}, "on_each_pair's_order": {"agree": 1, "disagree": 0}}, "all methods": {"on_each_member's_sign": {"agree": 2, "disagree": 0}, "on_each_pair's_order": {"agree": 1, "disagree": 0}}, "HSE06-D3(BJ) against r²SCAN+rVV10": {"on_each_member's_sign": {"agree": 2, "disagree": 0}, "on_each_pair's_order": {"agree": 1, "disagree": 0}, "mean_difference": 0.12, "mean_absolute_difference_as_percent_of_the_mean_size": 32.0, "mean_absolute_difference_in_changes_between_members_as_percent_of_their_mean_size": 52.6}, "rev-vdW-DF2 against r²SCAN+rVV10": {"on_each_member's_sign": {"agree": 2, "disagree": 0}, "on_each_pair's_order": {"agree": 1, "disagree": 0}, "mean_difference": 0.075, "mean_absolute_difference_as_percent_of_the_mean_size": 20.0, "mean_absolute_difference_in_changes_between_members_as_percent_of_their_mean_size": 5.3}, "RPBE against r²SCAN+rVV10": {"on_each_member's_sign": {"agree": 2, "disagree": 0}, "on_each_pair's_order": {"agree": 1, "disagree": 0}, "mean_difference": -0.205, "mean_absolute_difference_as_percent_of_the_mean_size": 54.7, "mean_absolute_difference_in_changes_between_members_as_percent_of_their_mean_size": 5.3}}}, {"quantity": "the largest rise on the whole way from the reactants to the products, any desorption included, in eV", "methods_and_checks": ["Plane-wave PAW DFT on slabs in the DFT code, with no zero-point terms. A learned potential proposed the structures, r²SCAN+rVV10 converged them, and any other method is a single point on those. This sort of step missed our check against measurements. Against 3 measured activation energies of hydrides' and HCl's sticking on Si(001) and Ge(001), with zero-point terms added and the lowest of our mechanisms for each, r²SCAN+rVV10 was off by 0.33 eV on average (98% of their mean size), and too low in each. On the same structures the error was 0.26 eV (77%) in HSE06-D3(BJ), 0.21 eV (62%) in rev-vdW-DF2, 0.19 eV (57%) in RPBE. An apparent activation energy of sticking is only a rough measure of the saddle's energy from the gas. RPBE has no dispersion term, so can put a state that dispersion binds, as it does a large adsorbed molecule, far too high. The methods' agreement is therefore also counted without it."], "members": [{"member": "Ge, at the two atoms of one dimer (bare Ge and bare Ge)", "r²SCAN+rVV10": 0.47, "HSE06-D3(BJ)": 0.64, "rev-vdW-DF2": 0.55, "RPBE": 0.75}, {"member": "Si, at the two atoms of one dimer (bare Si and bare Si)", "note": "Its own record lists a doubt.", "r²SCAN+rVV10": 0.28, "HSE06-D3(BJ)": 0.35, "rev-vdW-DF2": 0.35, "RPBE": 0.25}], "agreement": {"margin": 0.03, "all methods but RPBE": {"on_each_member's_sign": {"agree": 2, "disagree": 0}, "on_each_pair's_order": {"agree": 1, "disagree": 0}}, "all methods": {"on_each_member's_sign": {"agree": 2, "disagree": 0}, "on_each_pair's_order": {"agree": 1, "disagree": 0}}, "HSE06-D3(BJ) against r²SCAN+rVV10": {"on_each_member's_sign": {"agree": 2, "disagree": 0}, "on_each_pair's_order": {"agree": 1, "disagree": 0}, "mean_difference": 0.12, "mean_absolute_difference_as_percent_of_the_mean_size": 32.0, "mean_absolute_difference_in_changes_between_members_as_percent_of_their_mean_size": 52.6}, "rev-vdW-DF2 against r²SCAN+rVV10": {"on_each_member's_sign": {"agree": 2, "disagree": 0}, "on_each_pair's_order": {"agree": 1, "disagree": 0}, "mean_difference": 0.075, "mean_absolute_difference_as_percent_of_the_mean_size": 20.0, "mean_absolute_difference_in_changes_between_members_as_percent_of_their_mean_size": 5.3}, "RPBE against r²SCAN+rVV10": {"on_each_member's_sign": {"agree": 2, "disagree": 0}, "on_each_pair's_order": {"agree": 1, "disagree": 0}, "mean_difference": 0.125, "mean_absolute_difference_as_percent_of_the_mean_size": 41.3, "mean_absolute_difference_in_changes_between_members_as_percent_of_their_mean_size": 163.2}}}, {"quantity": "the saddle's energy from the gas, in eV", "methods_and_checks": ["Plane-wave PAW DFT on slabs in the DFT code, with no zero-point terms. A learned potential proposed the structures, r²SCAN+rVV10 converged them, and any other method is a single point on those. This sort of step missed our check against measurements. Against 3 measured activation energies of hydrides' and HCl's sticking on Si(001) and Ge(001), with zero-point terms added and the lowest of our mechanisms for each, r²SCAN+rVV10 was off by 0.33 eV on average (98% of their mean size), and too low in each. On the same structures the error was 0.26 eV (77%) in HSE06-D3(BJ), 0.21 eV (62%) in rev-vdW-DF2, 0.19 eV (57%) in RPBE. An apparent activation energy of sticking is only a rough measure of the saddle's energy from the gas. RPBE has no dispersion term, so can put a state that dispersion binds, as it does a large adsorbed molecule, far too high. The methods' agreement is therefore also counted without it."], "members": [{"member": "Ge, at the two atoms of one dimer (bare Ge and bare Ge)", "r²SCAN+rVV10": -0.28, "HSE06-D3(BJ)": -0.42, "rev-vdW-DF2": -0.09, "RPBE": 0.75}, {"member": "Si, at the two atoms of one dimer (bare Si and bare Si)", "note": "Its own record lists a doubt.", "r²SCAN+rVV10": -0.5, "HSE06-D3(BJ)": -0.69, "rev-vdW-DF2": -0.43, "RPBE": 0.25}], "agreement": {"margin": 0.03, "all methods but RPBE": {"on_each_member's_sign": {"agree": 2, "disagree": 0}, "on_each_pair's_order": {"agree": 1, "disagree": 0}}, "all methods": {"on_each_member's_sign": {"agree": 0, "disagree": 2}, "on_each_pair's_order": {"agree": 1, "disagree": 0}}, "HSE06-D3(BJ) against r²SCAN+rVV10": {"on_each_member's_sign": {"agree": 2, "disagree": 0}, "on_each_pair's_order": {"agree": 1, "disagree": 0}, "mean_difference": -0.165, "mean_absolute_difference_as_percent_of_the_mean_size": 42.3, "mean_absolute_difference_in_changes_between_members_as_percent_of_their_mean_size": 22.7}, "rev-vdW-DF2 against r²SCAN+rVV10": {"on_each_member's_sign": {"agree": 2, "disagree": 0}, "on_each_pair's_order": {"agree": 1, "disagree": 0}, "mean_difference": 0.13, "mean_absolute_difference_as_percent_of_the_mean_size": 33.3, "mean_absolute_difference_in_changes_between_members_as_percent_of_their_mean_size": 54.5}, "RPBE against r²SCAN+rVV10": {"on_each_member's_sign": {"agree": 0, "disagree": 2}, "on_each_pair's_order": {"agree": 1, "disagree": 0}, "mean_difference": 0.89, "mean_absolute_difference_as_percent_of_the_mean_size": 228.2, "mean_absolute_difference_in_changes_between_members_as_percent_of_their_mean_size": 127.3}}}, {"quantity": "the adsorption energy, in eV", "methods_and_checks": ["Plane-wave PAW DFT on slabs in the DFT code, with no zero-point terms. A learned potential proposed the structures, r²SCAN+rVV10 converged them, and any other method is a single point on those. This sort of step missed our check against measurements. Against 3 measured activation energies of hydrides' and HCl's sticking on Si(001) and Ge(001), with zero-point terms added and the lowest of our mechanisms for each, r²SCAN+rVV10 was off by 0.33 eV on average (98% of their mean size), and too low in each. On the same structures the error was 0.26 eV (77%) in HSE06-D3(BJ), 0.21 eV (62%) in rev-vdW-DF2, 0.19 eV (57%) in RPBE. An apparent activation energy of sticking is only a rough measure of the saddle's energy from the gas. RPBE has no dispersion term, so can put a state that dispersion binds, as it does a large adsorbed molecule, far too high. The methods' agreement is therefore also counted without it."], "members": [{"member": "Ge, at the two atoms of one dimer (bare Ge and bare Ge)", "r²SCAN+rVV10": -0.75, "HSE06-D3(BJ)": -1.07, "rev-vdW-DF2": -0.63, "RPBE": 0.49}, {"member": "Si, at the two atoms of one dimer (bare Si and bare Si)", "note": "Its own record lists a doubt.", "r²SCAN+rVV10": -0.78, "HSE06-D3(BJ)": -1.05, "rev-vdW-DF2": -0.78, "RPBE": 0.19}], "agreement": {"margin": 0.03, "all methods but RPBE": {"on_each_member's_sign": {"agree": 2, "disagree": 0}, "on_each_pair's_order": {"agree": 0, "disagree": 0, "too_close_to_tell": 1}}, "all methods": {"on_each_member's_sign": {"agree": 0, "disagree": 2}, "on_each_pair's_order": {"agree": 0, "disagree": 0, "too_close_to_tell": 1}}, "HSE06-D3(BJ) against r²SCAN+rVV10": {"on_each_member's_sign": {"agree": 2, "disagree": 0}, "on_each_pair's_order": {"agree": 0, "disagree": 0, "too_close_to_tell": 1}, "mean_difference": -0.295, "mean_absolute_difference_as_percent_of_the_mean_size": 38.6, "mean_absolute_difference_in_changes_between_members_as_percent_of_their_mean_size": 166.7}, "rev-vdW-DF2 against r²SCAN+rVV10": {"on_each_member's_sign": {"agree": 2, "disagree": 0}, "on_each_pair's_order": {"agree": 0, "disagree": 0, "too_close_to_tell": 1}, "mean_difference": 0.06, "mean_absolute_difference_as_percent_of_the_mean_size": 7.8, "mean_absolute_difference_in_changes_between_members_as_percent_of_their_mean_size": 400.0}, "RPBE against r²SCAN+rVV10": {"on_each_member's_sign": {"agree": 0, "disagree": 2}, "on_each_pair's_order": {"agree": 0, "disagree": 0, "too_close_to_tell": 1}, "mean_difference": 1.1, "mean_absolute_difference_as_percent_of_the_mean_size": 144.4, "mean_absolute_difference_in_changes_between_members_as_percent_of_their_mean_size": 900.0}}}, {"quantity": "the reaction energy, in eV", "methods_and_checks": ["Plane-wave PAW DFT on slabs in the DFT code, with no zero-point terms. A learned potential proposed the structures, r²SCAN+rVV10 converged them, and any other method is a single point on those. This sort of step missed our check against measurements. Against 3 measured activation energies of hydrides' and HCl's sticking on Si(001) and Ge(001), with zero-point terms added and the lowest of our mechanisms for each, r²SCAN+rVV10 was off by 0.33 eV on average (98% of their mean size), and too low in each. On the same structures the error was 0.26 eV (77%) in HSE06-D3(BJ), 0.21 eV (62%) in rev-vdW-DF2, 0.19 eV (57%) in RPBE. An apparent activation energy of sticking is only a rough measure of the saddle's energy from the gas. RPBE has no dispersion term, so can put a state that dispersion binds, as it does a large adsorbed molecule, far too high. The methods' agreement is therefore also counted without it."], "members": [{"member": "Ge, at the two atoms of one dimer (bare Ge and bare Ge)", "r²SCAN+rVV10": -2.05, "HSE06-D3(BJ)": -2.31, "rev-vdW-DF2": -1.65, "RPBE": -0.69}, {"member": "Si, at the two atoms of one dimer (bare Si and bare Si)", "note": "Its own record lists a doubt. In RPBE another of its products lies lower.", "r²SCAN+rVV10": -2.82, "HSE06-D3(BJ)": -3.09, "rev-vdW-DF2": -2.6, "RPBE": -1.56}], "agreement": {"margin": 0.03, "all methods but RPBE": {"on_each_member's_sign": {"agree": 2, "disagree": 0}, "on_each_pair's_order": {"agree": 1, "disagree": 0}}, "all methods": {"on_each_member's_sign": {"agree": 2, "disagree": 0}, "on_each_pair's_order": {"agree": 1, "disagree": 0}}, "HSE06-D3(BJ) against r²SCAN+rVV10": {"on_each_member's_sign": {"agree": 2, "disagree": 0}, "on_each_pair's_order": {"agree": 1, "disagree": 0}, "mean_difference": -0.265, "mean_absolute_difference_as_percent_of_the_mean_size": 10.9, "mean_absolute_difference_in_changes_between_members_as_percent_of_their_mean_size": 1.3}, "rev-vdW-DF2 against r²SCAN+rVV10": {"on_each_member's_sign": {"agree": 2, "disagree": 0}, "on_each_pair's_order": {"agree": 1, "disagree": 0}, "mean_difference": 0.31, "mean_absolute_difference_as_percent_of_the_mean_size": 12.7, "mean_absolute_difference_in_changes_between_members_as_percent_of_their_mean_size": 23.4}, "RPBE against r²SCAN+rVV10": {"on_each_member's_sign": {"agree": 2, "disagree": 0}, "on_each_pair's_order": {"agree": 1, "disagree": 0}, "mean_difference": 1.31, "mean_absolute_difference_as_percent_of_the_mean_size": 53.8, "mean_absolute_difference_in_changes_between_members_as_percent_of_their_mean_size": 13.0}}}]}